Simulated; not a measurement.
{"title": "AlCl₃(g) → AlCl₂* + Cl*, at an adatom and the nearest rest atom (bare In and bare N) on InN(000-1)-2×2 with In adatoms", "sort": "dissociative adsorption", "process": "epitaxy on InN from the vapour, or its doping, pretreatment or contamination", "equation": "AlCl₃(g) → AlCl₂* + Cl*", "surface": "InN(000-1)-2×2 with In adatoms: the face that ends in N, with one adatom over a hollow and one rest atom in each 2×2 unit. It is clean. The site is an adatom and the nearest rest atom (In and N), which are bare. In the equation, * marks a group on the surface.", "molecules": ["aluminium trichloride"], "series": [{"series": "dissociative adsorption, as the crystal changes (reaction: AlCl₃(g) → AlCl₂* + Cl*; face: (000-1)-2×2 with metal adatoms; cover of the other sites: none; site: an adatom and the nearest rest atom)", "what_changes": "the crystal", "here": "InN, at an adatom and the nearest rest atom (bare In and bare N)"}, {"series": "dissociative adsorption, as the reaction changes (crystal: InN; face: (000-1)-2×2 with metal adatoms; cover of the other sites: none; at an adatom and the nearest rest atom (bare In and bare N))", "what_changes": "the reaction", "here": "AlCl₃(g) → AlCl₂* + Cl*"}, {"series": "dissociative adsorption, as the face changes (reaction: AlCl₃(g) → AlCl₂* + Cl*; crystal: InN; cover of the other sites: none)", "what_changes": "the face", "here": "(000-1)-2×2 with metal adatoms, at an adatom and the nearest rest atom (bare In and bare N)"}], "method": {"slab": "The slab has 8 atomic layers, and was built at the bulk's r²SCAN+rVV10 lattice constants. Its lowest two layers are held, as is the underside's ending of H on three dangling bonds in four and NH₃ on the fourth. The top's reconstruction and cover were chosen, and weren't tested against others. For this record DFT relaxed all but the 45 held atoms of the slab's 120 (In₅₁N₅₁H₁₈), in a periodic cell of 12.25 by 12.25 Å at 120° (1.30 nm²) that is 27.5 Å high.", "dft": "Plane-wave PAW DFT in our DFT code, with a cutoff of 510 eV (around which the plane waves fade out), a 2×2 mesh of k-points shifted from Γ by 0.5 and 0.5 of a step, Gaussian smearing of 0.02 eV and a dipole correction. Each gas is one molecule in a box, at the same cutoff. Structures were converged on r²SCAN+rVV10's own forces, to 0.03 eV/Å unless a doubt says otherwise, by our optimiser, in which a learned potential only chooses the next point. Each energy is then a single point with a search for lower electronic states, magnetic ones included. The values in HSE06-D3(BJ), rev-vdW-DF2 and RPBE are such single points on r²SCAN+rVV10's structures, and not those methods' own minima or saddles. RPBE has no dispersion term, so can put a state that dispersion binds, as it does a large adsorbed molecule, far too high. The values on a finer k-mesh are single points on the same structures. VASP 6.6.1 repeated r²SCAN+rVV10's single points, with its own PAW datasets and a cutoff of 600 eV.", "search": "Paths were searched with the potential PET-MAD (PET-MAD-S 1.6, learned from r²SCAN without spin), with D3(BJ) added. From 2 choices of reacting atoms it relaxed 95 poses with the bonds half made, tried to climb from 18 of them to saddles, and drove the bonds from 10 other starts, and found 24 paths, repeats included. The choices were of these sorts: AlCl₂ goes to the In adatom and Cl to the N rest atom; AlCl₂ goes to the N rest atom and Cl to the In adatom. One of the lowest paths was then tried in DFT. Each saddle has a negative curvature in DFT, and was followed down on both sides. A lower path, or another reaction altogether, may exist. Any barrier between the gas and the path's start wasn't searched for in DFT.", "zero_point_terms": "They are harmonic, from the vibrations of 12 atoms at and around the reacting bonds, with all the others held. Each is for r²SCAN+rVV10's own states, and needn't suit a method whose value is between others.", "warnings": "The optimiser's points go through the program's interface for dynamics, which can warn of a trajectory's energy whenever the search jumps to an unrelated structure. A real change of electronic state at a given structure shows against its single point, and is then listed as a doubt."}, "known_errors": ["This sort of step missed our check against measurements. Against 3 measured activation energies of hydrides' and HCl's sticking on Si(001) and Ge(001), with zero-point terms added and the lowest of our mechanisms for each, r²SCAN+rVV10 was off by 0.33 eV on average (98% of their mean size), and too low in each. On the same structures the error was 0.26 eV (77%) in HSE06-D3(BJ), 0.21 eV (62%) in rev-vdW-DF2, 0.19 eV (57%) in RPBE. An apparent activation energy of sticking is only a rough measure of the saddle's energy from the gas.", "In 94 random steps of this kind, a second search with two to four times the tries found a path more than 0.1 eV lower, or one with no barrier, in 6, where barriers averaged 1.0 eV. Six slower ones hadn't ended, and neither search can find a mechanism that wasn't among its routes.", "On our structures, mostly of non-metals, VASP's single points repeated 133 of r²SCAN+rVV10's barriers to 0.008 eV on average (1% of their mean size), and 159 reaction energies to 0.012 eV (1%). A finer k-mesh moved such values by under 0.01 eV on average (under 1%), and by 0.17 eV at most.", "Energies are electronic ones, extrapolated to no smearing, with no zero-point, thermal or entropy terms and no spin–orbit coupling. They hold for this slab and coverage, and the slab's size wasn't varied for this case."], "doubts": ["Some of these results are doubtful; see the notes after them."], "reacting_bonds": {"site_and_mechanism": "AlCl₂ goes to the N rest atom and Cl to the In adatom", "bonds_to_form": ["Al121–N3", "Cl122–In119"], "bonds_to_break": ["Al121–Cl122"]}, "outcome": "One saddle was found on the path.", "values": [{"quantity": "barrier", "definition": "The energy of the saddle less that of the path's start.", "eV": {"r²SCAN+rVV10": 0.74, "HSE06-D3(BJ)": 0.66, "rev-vdW-DF2": 0.7, "RPBE": 0.43, "r²SCAN+rVV10 on a finer k-mesh": 0.74, "r²SCAN+rVV10 in VASP": 0.75}, "agreement": "The slab's 3 methods with dispersion span 0.08 eV, or 11% of r²SCAN+rVV10's value.", "zero_point_term_to_add_eV": {"r²SCAN+rVV10": -0.01}}, {"quantity": "saddle's energy from the gas", "definition": "The energy of the saddle less that of the reactants apart. It's negative where the saddle lies below the gas's level.", "eV": {"r²SCAN+rVV10": -3.68, "HSE06-D3(BJ)": -4.19, "rev-vdW-DF2": -3.12, "RPBE": -2.41, "r²SCAN+rVV10 on a finer k-mesh": -3.68, "r²SCAN+rVV10 in VASP": -3.66}, "agreement": "The slab's 3 methods with dispersion agree on the sign, and span 1.07 eV, or 29% of r²SCAN+rVV10's value. RPBE, without dispersion, has the same sign as r²SCAN+rVV10.", "zero_point_term_to_add_eV": {"r²SCAN+rVV10": 0.02}}, {"quantity": "reverse barrier", "definition": "The energy of the saddle less that of the path's end.", "eV": {"r²SCAN+rVV10": 0.73, "HSE06-D3(BJ)": 0.82, "rev-vdW-DF2": 0.65, "RPBE": 0.68, "r²SCAN+rVV10 on a finer k-mesh": 0.73, "r²SCAN+rVV10 in VASP": 0.74}, "agreement": "The slab's 3 methods with dispersion span 0.17 eV, or 23% of r²SCAN+rVV10's value.", "zero_point_term_to_add_eV": {"r²SCAN+rVV10": -0.01}}, {"quantity": "adsorption energy", "definition": "The energy of the path's start less that of the reactants apart. It's negative where the gas binds, before it reacts. Only places near the reacting sites were searched.", "eV": {"r²SCAN+rVV10": -4.42, "HSE06-D3(BJ)": -4.84, "rev-vdW-DF2": -3.82, "RPBE": -2.83, "r²SCAN+rVV10 on a finer k-mesh": -4.42, "r²SCAN+rVV10 in VASP": -4.41}, "agreement": "The slab's 3 methods with dispersion agree on the sign, and span 1.02 eV, or 23% of r²SCAN+rVV10's value. RPBE, without dispersion, has the same sign as r²SCAN+rVV10.", "zero_point_term_to_add_eV": {"r²SCAN+rVV10": 0.03}}, {"quantity": "reaction energy", "definition": "The energy of the path's end less that of the reactants apart. It's negative where the step releases energy. The product is the minimum in which this path ends, and may not be the lowest.", "eV": {"r²SCAN+rVV10": -4.41, "HSE06-D3(BJ)": -5.01, "rev-vdW-DF2": -3.77, "RPBE": -3.08, "r²SCAN+rVV10 on a finer k-mesh": -4.41, "r²SCAN+rVV10 in VASP": -4.4}, "agreement": "The slab's 3 methods with dispersion agree on the sign, and span 1.24 eV, or 28% of r²SCAN+rVV10's value. RPBE, without dispersion, has the same sign as r²SCAN+rVV10.", "zero_point_term_to_add_eV": {"r²SCAN+rVV10": 0.03}}], "rate_constants": {"about": "log₁₀ of rates in s⁻¹ over one saddle at one site, by harmonic transition-state theory. Each takes its method's energies, and r²SCAN+rVV10's quantum vibrations of the atoms that the zero-point terms cover, with those under 50 cm⁻¹ raised to that. The spread is that of the methods with dispersion. It isn't the whole error, since tunnelling, other paths, anharmonic motion and the other atoms' entropy are left out. None is given where a barrier is too low for the theory, or from a molecule that the method binds by under 3kT. They haven't been checked against measurements, and aren't rates of growth or etching.", "tables": [{"of": "From the path's start over the saddle. The molecule can desorb instead, so this doesn't rank gases by how readily they react.", "rates": [{"celsius": 400, "log10_per_second": {"r²SCAN+rVV10": 7.9, "HSE06-D3(BJ)": 8.5, "rev-vdW-DF2": 8.1, "RPBE": 10.2}, "spread_in_decades": 0.6}, {"celsius": 550, "log10_per_second": {"r²SCAN+rVV10": 8.9, "HSE06-D3(BJ)": 9.4, "rev-vdW-DF2": 9.1, "RPBE": 10.8}, "spread_in_decades": 0.5}, {"celsius": 700, "log10_per_second": {"r²SCAN+rVV10": 9.6, "HSE06-D3(BJ)": 10.0, "rev-vdW-DF2": 9.8, "RPBE": 11.2}, "spread_in_decades": 0.4}]}, {"of": "Backwards from the path's end over the saddle.", "rates": [{"celsius": 400, "log10_per_second": {"r²SCAN+rVV10": 7.7, "HSE06-D3(BJ)": 7.0, "rev-vdW-DF2": 8.2, "RPBE": 8.1}, "spread_in_decades": 1.2}, {"celsius": 550, "log10_per_second": {"r²SCAN+rVV10": 8.6, "HSE06-D3(BJ)": 8.1, "rev-vdW-DF2": 9.1, "RPBE": 9.0}, "spread_in_decades": 1.0}, {"celsius": 700, "log10_per_second": {"r²SCAN+rVV10": 9.3, "HSE06-D3(BJ)": 8.9, "rev-vdW-DF2": 9.7, "RPBE": 9.6}, "spread_in_decades": 0.8}]}]}, "notes": ["The first search's path had its top at -3.68 eV from the reactants apart in r²SCAN+rVV10, and a saddle at which none of the step's bonds was clearly changing. So the search was repeated from another seed. That gave a path whose saddles and end reach -3.68 eV, and whose last energy, with any further reactions, is -4.41 eV. It was less sound or not clearly better, so this record gives the first. The first's last energy is -4.41 eV."], "states": {"about": "All of these are r²SCAN+rVV10's, unless a key names another method. An atom's number is its place in the cell, and a bonded neighbour is any atom within about 1.3 times the sum of the covalent radii, which at a saddle can be a mere contact. Energies count from the surface before the step, with any arriving gas far away. An imaginary wavenumber is from DFT's curvature along a direction that the optimiser's model gave, so its size is a lower limit. A slab's gap and edges are those of the whole thin slab at its k-points, surface states and underside included, so they aren't the material's own. Those points omit Γ, so they can overstate even the slab's gap, and serve only to compare states. Where a molecule has no bound empty level, its LUMO is a state of its box. The dipole is the whole cell's, and is positive where its positive end is on top.", "in_order": [{"state": "the surface before the step", "is": "a minimum", "bonded_neighbours_Å": {"N3": "In15 2.07, In17 2.07, In13 2.07", "In119": "N10 2.21, N6 2.21, N7 2.21"}, "bader_charges_e": {"N3": -1.46, "In119": 1.24}, "gap_eV": {"r²SCAN+rVV10": 0.55, "HSE06-D3(BJ)": 0.95}, "band_edges_from_the_vacuum_eV": {"r²SCAN+rVV10": {"highest_filled": -4.68, "lowest_empty": -4.13}, "HSE06-D3(BJ)": {"highest_filled": -4.74, "lowest_empty": -3.79}}, "dipole_e_Å": -0.01}, {"state": "the arriving gas", "is": "a molecule of AlCl₃", "lengths_Å": {"Al121–Cl122": 2.07}, "bonded_neighbours_Å": {"Al121": "Cl123 2.07, Cl124 2.07, Cl122 2.07", "Cl122": "Al121 2.07"}, "bader_charges_e": {"Al121": 2.44, "Cl122": -0.81}, "homo_lumo_gap_eV": {"r²SCAN+rVV10": 6.51, "HSE06-D3(BJ)": 7.14}}, {"state": "the path's start", "is": "a minimum", "energy_eV": -4.42, "lengths_Å": {"Al121–N3": 1.81, "Cl122–In119": 2.72, "Al121–Cl122": 2.23}, "bonded_neighbours_Å": {"N3": "Al121 1.81, In15 2.19, In13 2.19, In17 2.19", "In119": "N7 2.22, N6 2.22, N10 2.23, Cl122 2.72", "Al121": "N3 1.81, Cl122 2.23, Cl123 2.23, Cl124 2.23", "Cl122": "Al121 2.23, In119 2.72"}, "bader_charges_e": {"N3": -1.85, "In119": 1.42, "Al121": 2.47, "Cl122": -0.78, "sum over the atoms from the gas": 0.14}, "gap_eV": {"r²SCAN+rVV10": 0.7, "HSE06-D3(BJ)": 1.21}, "dipole_e_Å": -0.31, "other_bonds_since_the_reactants": "In118–Cl124 and In120–Cl123 formed"}, {"state": "the saddle", "is": "a saddle", "energy_eV": -3.68, "lengths_Å": {"Al121–N3": 1.78, "Cl122–In119": 2.34, "Al121–Cl122": 5.14}, "angles_deg": {"Cl122–Al121–N3": 89, "Al121–Cl122–In119": 72}, "imaginary_wavenumber_per_cm": 67, "bonded_neighbours_Å": {"N3": "Al121 1.78, In15 2.19, In13 2.19, In17 2.21", "In119": "N10 2.24, N6 2.29, N7 2.29, Cl122 2.34", "Al121": "N3 1.78, Cl124 2.16, Cl123 2.17", "Cl122": "In119 2.34"}, "bader_charges_e": {"N3": -1.9, "In119": 1.56, "Al121": 2.41, "Cl122": -0.61, "sum over the atoms from the gas": 0.24}, "gap_eV": {"r²SCAN+rVV10": 0.71, "HSE06-D3(BJ)": 1.24}, "dipole_e_Å": -0.59, "other_bonds_since_the_reactants": "In118–Cl124 and In120–Cl123 formed"}, {"state": "the path's end", "is": "a minimum", "energy_eV": -4.41, "lengths_Å": {"Al121–N3": 1.86, "Cl122–In119": 2.33, "Al121–Cl122": 6.02}, "bonded_neighbours_Å": {"N3": "Al121 1.86, In15 2.16, In13 2.18, In17 2.18", "In119": "N10 2.25, N6 2.29, N7 2.29, Cl122 2.33", "Al121": "N3 1.86, N11 1.92, Cl124 2.25, Cl123 2.30", "Cl122": "In119 2.33"}, "bader_charges_e": {"N3": -1.81, "In119": 1.57, "Al121": 2.46, "Cl122": -0.59, "sum over the atoms from the gas": 0.37}, "gap_eV": {"r²SCAN+rVV10": 0.78, "HSE06-D3(BJ)": 1.33}, "dipole_e_Å": -0.81, "other_bonds_since_the_reactants": "N11–Al121, In118–Cl124 and In120–Cl123 formed, and N11–In21 parted"}]}, "structures": {"about": "Positions in Å of the reacting groups and the atoms that hold them, with the vacuum along +z. The slab is periodic in its plane, so two bonded atoms may be printed a cell apart. The minima and saddles are r²SCAN+rVV10's.", "the path's start": "N3 1.02 1.77 17.84; N6 4.00 3.65 17.74; N7 1.16 5.29 17.74; N10 3.99 6.91 17.81; N11 1.16 -1.75 17.74; In13 2.00 0.07 16.88; In15 -0.94 1.77 16.88; In17 2.00 3.47 16.87; In118 -2.99 1.77 18.95; In119 3.03 5.24 18.94; In120 3.03 -1.71 18.95; Al121 1.02 1.77 19.65; Cl122 2.00 3.46 20.73; Cl123 2.00 0.07 20.72; Cl124 -0.94 1.77 20.72", "the saddle": "N3 0.99 1.68 17.75; N6 3.99 3.66 17.82; N7 1.18 5.28 17.82; N10 3.99 6.92 17.80; N11 1.15 -1.66 17.84; In13 2.07 0.03 16.78; In15 -0.99 1.79 16.81; In17 2.01 3.48 16.98; In118 -3.02 1.80 18.93; In119 3.08 5.33 19.10; In120 3.10 -1.70 18.94; Al121 0.68 1.02 19.37; Cl122 2.98 5.13 21.42; Cl123 2.11 0.15 20.75; Cl124 -0.87 1.64 20.74", "the path's end": "N3 0.98 1.65 17.76; N6 4.00 3.67 17.83; N7 1.19 5.29 17.84; N10 4.00 6.93 17.78; N11 0.99 -1.25 18.14; In13 2.12 0.11 16.71; In15 -0.95 1.81 16.80; In17 1.99 3.44 17.05; In118 -2.95 1.71 18.95; In119 3.10 5.34 19.11; In120 3.08 -1.62 18.97; Al121 0.68 0.38 19.08; Cl122 3.10 5.36 21.44; Cl123 2.27 0.09 20.72; Cl124 -0.90 1.00 20.57"}, "notes_on_the_results": {"doubts": ["At the saddle none of the step's own bonds is clearly forming or breaking: each is either well beyond a bond's length or little changed by the unstable mode, in which Al121 moves most. So it's either a very loose saddle or that of another motion on the way, such as a group's turning. Values that rest on it are this path's, and a better path may lie lower."]}, "run_times": ["relaxations with the learned potential PET-MAD and D3(BJ) (120 atoms): 22 s on 8 vCPUs (Intel Xeon).", "search for the step's paths with the learned potential PET-MAD and D3(BJ), 2 runs (124 atoms): 2,930 to 4,613 s each on 16 vCPUs (AMD EPYC).", "r²SCAN+rVV10 relaxation in our DFT code, with the learned potential PET-MAD choosing the steps, 3 runs (120 to 124 atoms): 74 to 128 s each on 16 vCPUs (AMD EPYC, Intel Xeon).", "r²SCAN+rVV10 single point in our DFT code, with a search for lower electronic states, 9 runs (120 to 124 atoms): 227 to 615 s each on 16 vCPUs (AMD EPYC, Intel Xeon, Intel Xeon 6975P-C).", "r²SCAN+rVV10 relaxation of a molecule in our DFT code, with the learned potential PET-MAD choosing the steps (4 atoms): 15 s on 8 vCPUs (AMD EPYC).", "r²SCAN+rVV10 single point of a molecule in our DFT code, with a search for lower electronic states, 2 runs (4 atoms): 17 to 30 s each on 8 vCPUs (AMD EPYC, AMD EPYC 9755).", "r²SCAN+rVV10 search for saddles and their ends in our DFT code, with the learned potential PET-MAD choosing the steps, 2 runs (124 atoms): 1,125 to 1,672 s each on 16 vCPUs (Intel Xeon).", "rev-vdW-DF2 single point of a molecule in our DFT code, with a search for lower electronic states (4 atoms): 14 s on 8 vCPUs (AMD EPYC).", "RPBE single point of a molecule in our DFT code, with a search for lower electronic states (4 atoms): 5 s on 8 vCPUs (AMD EPYC).", "HSE06-D3(BJ) single point of a molecule in our DFT code, with a search for lower electronic states (4 atoms): 14 s on 8 vCPUs (AMD EPYC).", "rev-vdW-DF2 single point in our DFT code, with a search for lower electronic states (120 atoms): 331 s on 16 vCPUs (AMD EPYC 9755).", "RPBE single point in our DFT code, with a search for lower electronic states (120 atoms): 250 s on 16 vCPUs (AMD EPYC 9755).", "HSE06-D3(BJ) single point in our DFT code, with a search for lower electronic states (120 atoms): 28 s on one H100.", "r²SCAN+rVV10 single point in our DFT code, with a search for lower electronic states (120 atoms): 392 s on 32 vCPUs (AMD EPYC).", "rev-vdW-DF2 single points on 3 structures in our DFT code, with a search for lower electronic states, 2 runs (124 atoms): 690 to 874 s each on 16 vCPUs (AMD EPYC 9755, Intel Xeon).", "RPBE single points on 3 structures in our DFT code, with a search for lower electronic states, 2 runs (124 atoms): 577 to 775 s each on 16 vCPUs (AMD EPYC, AMD EPYC 9755).", "HSE06-D3(BJ) single points on 3 structures in our DFT code, with a search for lower electronic states, 2 runs (124 atoms): 85 to 117 s each on one H100.", "r²SCAN+rVV10 single points on 3 structures in our DFT code, with a search for lower electronic states, 2 runs (124 atoms): 1,878 to 1,971 s each on 32 vCPUs (Intel Xeon).", "r²SCAN+rVV10 force constants by finite differences in our DFT code, 7 runs (120 to 124 atoms): 1,480 to 2,779 s each on 16 vCPUs (AMD EPYC 9755, Intel Xeon, Intel Xeon 6975P-C).", "r²SCAN+rVV10 force constants by finite differences in our DFT code (4 atoms): 72 s on 8 vCPUs (AMD EPYC)."]}